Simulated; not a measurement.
{"formula": "Li4Ba3Si2N6", "space_group": "C2/m", "property": "electric field gradients and quadrupole couplings", "method": {"name": "r²SCAN", "program": "dft", "known_error": "In our tests on 74 crystals, 83 quadrupole couplings of various elements lay typically 10% from the measured ones, and within 25% four times in five, though small ones can be far off."}, "notes": ["The gradients are for atoms at rest. Vzz is the tensor's principal value of largest size. A coupling is the size of eQVzz/h, for the isotope's tabulated quadrupole moment Q (Stone, IAEA, INDC(NDS)-0833, 2021). A site's number counts its element's sites in the structure's order.", "The remaining notes are on the crystal's structure and ground state.", "The gap in r²SCAN is typically 20 to 30% too narrow, by our tests."], "caution": "Some of these results are doubtful; see the notes after them.", "values": {"sites": {"Li": {"Vzz_1e21_V_per_m2": 0.31, "asymmetry": 0.07, "isotope": "7Li", "quadrupole_coupling_size_MHz": 0.301, "highest_NQR_line_MHz": 0.151}, "Ba1": {"Vzz_1e21_V_per_m2": -33.0, "asymmetry": 0.66, "isotope": "137Ba", "quadrupole_coupling_size_MHz": 189, "highest_NQR_line_MHz": 101}, "Ba2": {"Vzz_1e21_V_per_m2": 10.9, "asymmetry": 0.7, "isotope": "137Ba", "quadrupole_coupling_size_MHz": 62.2, "highest_NQR_line_MHz": 33.5}, "Si": {"Vzz_1e21_V_per_m2": 4.11, "asymmetry": 0.5}, "N1": {"Vzz_1e21_V_per_m2": 2.12, "asymmetry": 0.23, "Vzz_axis": "at 62° to its shortest bond (to Si)", "isotope": "14N", "quadrupole_coupling_size_MHz": 1.05, "highest_NQR_line_MHz": 0.844}, "N2": {"Vzz_1e21_V_per_m2": -1.94, "asymmetry": 0.88, "Vzz_axis": "at 88° to its shortest bond (to Si)", "isotope": "14N", "quadrupole_coupling_size_MHz": 0.958, "highest_NQR_line_MHz": 0.93}}}, "structure": {"cell": {"a": 6.55, "b": 9.589, "c": 6.404, "beta": 90.83}, "sites": [["Li", "8j", 0.139, 0.3253, 0.1169], ["Ba", "2a", 0, 0, 0], ["Ba", "4h", 0, 0.191, 0.5], ["Si", "4i", 0.3993, 0, 0.324], ["N", "4i", 0.3325, 0, 0.6098], ["N", "8j", 0.182, 0.349, 0.8029]], "relaxed_in": "r²SCAN", "starting_structure": "a calculated one from the Open Quantum Materials Database"}, "ground_state": {"method": "r²SCAN", "program": "dft", "energy_above_hull_meV_per_atom": 20, "magnetic_order": "none"}, "notes_on_the_results": {"notes": ["By Löwdin's projections, N1's p orbital along the axis of Vzz holds 1.42 electrons, and the two across it 1.51 each on average; N2's p orbital along the axis of Vzz holds 1.56 electrons, and the two across it 1.50 each on average. These counts move charge from anions to cations, so they compare only between sites with like neighbours, and to about 0.03 electron. In our tests an imbalance of under 0.2 electron followed the gradient poorly.", "Where the asymmetry is near 1, Vzz's sign and axis say little."]}, "run_times": {"this_property": ["r²SCAN single point with electric field gradients (15 atoms, 192 k-points): 12 s on 4 vCPUs (Intel Xeon).", "r²SCAN single point (15 atoms, 192 k-points): 35 s on 4 vCPUs (Intel Xeon).", "Together these used 3.1 vCPU-minutes."]}}